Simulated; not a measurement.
{"formula": "PuOs4P12", "space_group": "Im-3", "property": "orbital make-up of the electronic states", "method": {"name": "r²SCAN, with Löwdin's projections of the states", "program": "our DFT code", "known_error": "In our tests on 61 crystals, our DFT code and VASP agreed within 0.05 eV on a centre and 1 point on a share nine times in ten, but another choice of orbitals often changes a share by 10 to 60% of itself, and typically moves a centre by 0.1 eV, or by 0.3 for an early metal's d and 0.7 for a metal's p."}, "notes": ["Our DFT code projects the states on free atoms' orbitals, made orthogonal by Löwdin's method, and our own script averages over energy, so counts and shares are approximate.", "A shell's centre is the mean energy of the middle 80% of its filled states, over all its element's atoms, and its marks are the means around their 10% and 90% points. Its count includes its share of the bonds, so a formally empty shell has one too.", "Energies are from the Fermi level, and states are counted down to −12 eV, or −17 for Pu 6d and P 3p. A shell may have gaps between its marks, so its centre is a mean and needn't be a level. Weight in a distant band can pull a mark far out, and the centre too.", "In reality the 5f states of Pu are much changed by spin–orbit coupling and by correlation, which are left out, so their figures are only a rough guide.", "Densities of states are of both spins, and are converged to about 5%, except beside narrow peaks and in dips. Those at the Fermi level are averaged over about 0.1 eV, so beside a steep edge they take in its tail.", "The rest of the states lies in shells that aren't named, such as most elements' outer s, or in no orbital, as between the atoms. Most metals' empty p shells aren't projected on, so their neighbours' counts and shares take in part of that weight.", "The d shell of Pu is wide enough to take in part of the neighbours' states, so its weight in the filled states and at the Fermi level can be too high.", "These states are calculated without spin–orbit coupling, which would split Os 5d.", "The remaining notes are on the crystal's structure and ground state.", "A partly filled 5f shell has several states in r²SCAN, and a calculation can end in one that is up to 0.1 eV per atom above the lowest, with another gap and another ranking of the magnetic orders. In our tests, r²SCAN's volumes for metals with moments on plutonium ran from 6% too small to 10% too large.", "The ground state's moments on plutonium are the spins alone, without the orbital moments that spin–orbit coupling brings. The real moments on plutonium, and their order, may be quite different, and in many such metals they vanish.", "DFT can miss strong correlation in the 5f bands of plutonium, so the real states at the Fermi level may be quite different.", "r²SCAN can give a metal moments that are too large, or that the real one lacks, and can choose the wrong order."], "values": {"filled_shells": {"Pu 6d": {"electrons_per_atom": 2.4, "centre_eV": null, "lower_mark_eV": null, "upper_mark_eV": -1.0}, "Pu 5f": {"electrons_per_atom": 5.4, "centre_eV": -1.35, "lower_mark_eV": -2.3, "upper_mark_eV": -0.6}, "Os 5d": {"electrons_per_atom": 7.1, "centre_eV": -2.66, "lower_mark_eV": -6.4, "upper_mark_eV": -0.7}, "P 3p": {"electrons_per_atom": 3.4, "centre_eV": -4.04, "lower_mark_eV": -8.7, "upper_mark_eV": -1.0}}, "states_at_the_fermi_level_per_eV_per_atom": 0.15, "mean_states_per_eV_per_atom_in_ranges_from_the_fermi_level": {"−1.5 to 0 eV": 0.83, "−0.3 to 0 eV": 0.16, "0 to 0.3 eV": 0.3, "0 to 1.5 eV": 0.14}, "shares_at_the_fermi_level_percent": {"Pu 5f": 62, "P 3p": 19, "Os 5d": 14, "Pu 6d": 1, "the rest": 4}, "states_at_the_fermi_level_per_eV_per_atom_of_its_element": {"Pu 6d": 0.027, "Pu 5f": 1.62, "Os 5d": 0.088, "P 3p": 0.042}}, "structure": {"cell": {"a": 8.082}, "sites": [["Pu", "2a", 0, 0, 0], ["Os", "8c", 0.25, 0.25, 0.25], ["P", "24g", 0, 0.1428, 0.3554]], "relaxed_in": "r²SCAN", "starting_structure": "a calculated one from the Alexandria database"}, "ground_state": {"method": "r²SCAN", "program": "our DFT code", "energy_above_hull_meV_per_atom": 0, "magnetic_order": "ferromagnetic", "kind_of_order_is_decided_in_this_method": false}, "notes_on_the_results": {"notes": ["Part of Pu 6d lies far down, among the s bands, which pull its lower mark down to −12.3 eV, and can pull its centre too, which comes out at −5.22 eV, so neither is given as a value.", "Within 1.5 eV of the Fermi level the density of states, per eV and atom and averaged over about 0.1 eV, is highest (1.20) at −0.65 eV. It stays above half of that from −2.88 to −0.43 eV, which reaches beyond those 1.5 eV. Within 1.5 eV of the Fermi level it is lowest (0.011) at +1.10 eV.", "The remaining notes are on the crystal's structure and ground state.", "Spin–orbit coupling takes the ground state's density of states at the Fermi level from 0.15 to 0.12 per eV per atom."]}, "run_times": {"this_property": ["Our DFT code, r²SCAN single point with density of states (34 atoms, 108 k-points, 600-point k-mesh for the density of states, spin-polarised): 13 min on 16 vCPUs (Intel Xeon)."]}}